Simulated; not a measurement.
{"formula": "BaV2O6·H2O", "space_group": "P2_12_12_1", "property": "the elastic constants, and the bulk, shear and Young's moduli, in HSE06+D3", "method": {"name": "small strains in HSE06, starting from the crystal as relaxed in HSE06+D3", "program": "dft", "run_in": "HSE06+D3", "as_run": ["The DFT code strained the relaxed crystal in HSE06+D3. Its stresses are corrected for a coarse k-mesh by runs of r²SCAN+rVV10."], "by_quantity": ["bulk modulus: HSE06+D3, Hill's mean"], "in_general": "The crystal is relaxed in HSE06, with D3 dispersion if its ground state is in HSE06+D3 or has layers, chains or molecules, and strained slightly along each independent direction, in its magnetic order. Each cell's atoms are relaxed on a coarse k-mesh, and r²SCAN's change of stress on a fine one corrects for that, except in magnetic, correlated or nearly gapless insulators. The moduli are Hill's means at 0 K. The DFT code relaxes the crystal and each strained cell's atoms, and gives the stresses. Our own scripts combine them and fit the constants."}, "notes": ["The DFT code strained the relaxed crystal in HSE06+D3. Its stresses are corrected for a coarse k-mesh by runs of r²SCAN+rVV10."], "values": {"bulk_modulus_in_HSE06+D3_in_GPa": 37, "shear_modulus_in_HSE06+D3_in_GPa": 19, "Young's_modulus_in_HSE06+D3_in_GPa": 49}, "structure": {"cell": {"a": 7.32, "b": 8.919, "c": 9.698}, "sites": [["Ba", "4a", 0.2342, 0.1041, 0.4717], ["V", "4a", 0.0302, 0.7712, 0.6767], ["V", "4a", 0.2189, 0.4966, 0.4905], ["O", "4a", 0.006, 0.2363, 0.6611], ["O", "4a", 0.0533, 0.5958, 0.59], ["O", "4a", 0.0996, 0.3812, 0.3943], ["O", "4a", 0.0997, 0.8584, 0.3383], ["O", "4a", 0.1451, 0.6038, 0.084], ["O", "4a", 0.1601, 0.374, 0.8873], ["O", "4a", 0.2131, 0.8739, 0.6696], ["H", "4a", 0.014, 0.8694, 0.262], ["H", "4a", 0.152, 0.7597, 0.3298]], "relaxed_in": "HSE06+D3", "starting_structure": "one from the Crystallography Open Database (Avtamonova et al., Izvestiya Akademii Nauk SSSR, Neorganicheskie Materialy, 1988), to which we added H by geometry"}, "notes_on_the_results": {"notes": ["Elastic constants in GPa (atoms relaxed under strains of about 1%, x along a and y in the plane of a and b): C₁₁ = 66.3, C₁₂ = 33.6, C₁₃ = 26.7, C₂₂ = 84.3, C₂₃ = 27.1, C₃₃ = 36.8, C₄₄ = 16.5, C₅₅ = 22.6, C₆₆ = 28.8.", "A polycrystal, by Hill's mean: bulk modulus 37.2 GPa, shear modulus 18.9 GPa, Young's modulus 48.5 GPa, Poisson's ratio 0.28.", "Held at HSE06+D3's lattice and not its own, and with its atoms relaxed, r²SCAN+rVV10 gives a bulk modulus of 34.9 GPa and a shear modulus of 19.0 GPa."]}, "run_times": {"this_calculation": ["r²SCAN+rVV10 relaxation in a fixed cell for the elastic constants, 7 runs (48 atoms, 36 k-points): from 82 s (8 steps) to 3.1 min (9 steps) on 16 vCPUs, summing to 15 min.", "HSE06+D3 relaxation in a fixed cell for the elastic constants, 6 runs (48 atoms, 4 k-points): from 28 s (6 steps) to 63 s (5 steps) on 16 vCPUs, summing to 3.7 min.", "r²SCAN+rVV10 single point for the elastic constants, 6 runs (48 atoms, 4 k-points): 19 to 20 s each on 4 vCPUs (Intel Xeon), summing to 2.0 min.", "r²SCAN+rVV10 single point for the elastic constants, 6 runs (48 atoms, 36 k-points): 20 to 27 s each on 16 vCPUs, summing to 2.3 min.", "Together these used 5.8 vCPU-hours."]}}